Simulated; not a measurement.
{"formula": "BiVO2(SeO3)2", "space_group": "P2_1/c", "property": "an insulator's quasiparticle gap, with spin–orbit coupling", "method": {"name": "G₀W₀ with spin–orbit coupling, starting from the crystal as relaxed in r²SCAN", "program": "dft", "run_in": "G₀W₀ with spin–orbit coupling", "as_run": ["G₀W₀ from r²SCAN, by the DFT code, on the structure that r²SCAN relaxed in the DFT code, with the screening's full dependence on frequency and without phonons. Each band edge is then moved as spin–orbit coupling moves it in r²SCAN."], "by_quantity": ["band gap, least direct gap: G₀W₀ from r²SCAN, plus r²SCAN's shift by spin–orbit coupling"], "in_general": "One step of many-body perturbation theory corrects the band edges, usually r²SCAN's. With elements beyond Ni, each then moves as spin–orbit coupling moves it in r²SCAN. Excitons and phonons are left out. On 23 heavy-atom crystals it missed measured gaps by 0.2 eV on average and 0.9 at worst, mostly too wide. Beyond those, CsF's was 0.8 too narrow. Those tests extrapolated the basis, where this calculation takes the DFT code's correction for it, and their errors needn't hold where compact d or f levels form a band edge. The DFT code calculates the quasiparticle levels, and r²SCAN's with and without the coupling. Our own scripts extrapolate the first in k-points, apply the DFT code's correction for the incomplete basis, interpolate them onto the crystal's denser bands, and add the coupling's effect.", "caveats": ["No parameter was fitted to measurement, but r²SCAN is G₀W₀'s usual start here because it came nearest to measured gaps in tests, which may have included this crystal."]}, "notes": ["G₀W₀ from r²SCAN, by the DFT code, on the structure that r²SCAN relaxed in the DFT code, with the screening's full dependence on frequency and without phonons. Each band edge is then moved as spin–orbit coupling moves it in r²SCAN."], "caution": "Some of these results are doubtful; see the notes after them.", "values": {"band_gap_by_G₀W₀_plus_r²SCAN's_shift_by_spin–orbit_coupling_in_eV": 3.99, "least_direct_gap_by_G₀W₀_plus_r²SCAN's_shift_by_spin–orbit_coupling_in_eV": 4.24, "excess_of_the_least_direct_gap_over_the_band_gap_by_G₀W₀_plus_r²SCAN's_shift_by_spin–orbit_coupling_in_eV": 0.25}, "structure": {"cell": {"a": 6.836, "b": 7.13, "c": 27.323, "beta": 90.32}, "sites": [["Bi", "4e", 0.0726, 0.234, 0.2876], ["Bi", "4e", 0.3831, 0.7288, 0.3197], ["V", "4e", 0.3692, 0.0387, 0.5565], ["V", "4e", 0.394, 0.5216, 0.5583], ["Se", "4e", 0.0193, 0.2497, 0.4244], ["Se", "4e", 0.111, 0.2336, 0.1686], ["Se", "4e", 0.2096, 0.7488, 0.9565], ["Se", "4e", 0.4577, 0.7343, 0.1824], ["O", "4e", 0.0111, 0.5911, 0.8015], ["O", "4e", 0.0269, 0.564, 0.3033], ["O", "4e", 0.0424, 0.7373, 0.1352], ["O", "4e", 0.1065, 0.5617, 0.0522], ["O", "4e", 0.1122, 0.5586, 0.5561], ["O", "4e", 0.2006, 0.7443, 0.396], ["O", "4e", 0.3062, 0.2471, 0.0375], ["O", "4e", 0.3081, 0.2213, 0.2077], ["O", "4e", 0.3076, 0.7314, 0.2319], ["O", "4e", 0.3617, 0.5606, 0.4712], ["O", "4e", 0.3642, 0.558, 0.968], ["O", "4e", 0.3721, 0.0622, 0.3055], ["O", "4e", 0.373, 0.0947, 0.803], ["O", "4e", 0.4075, 0.0698, 0.6145], ["O", "4e", 0.4318, 0.0432, 0.1148], ["O", "4e", 0.4374, 0.7515, 0.5585]], "relaxed_in": "r²SCAN", "starting_structure": "a measured one from the Crystallography Open Database"}, "notes_on_the_results": {"notes": ["Band gap in G₀W₀, with spin–orbit coupling: 3.99 eV, indirect, from the zone-boundary point k = (0.5, 0.5, −0.5) to Γ. The least direct gap is 4.24 eV, at the zone-boundary point k = (0.5, 0.5, −0.5). Here k is in the reciprocal axes of the conventional cell. Without the coupling the band gap is 4.01 eV. The steps and the error that follow are of that gap.", "In r²SCAN, G₀W₀'s two edge states lie 2.53 eV apart. With bare exact exchange in place of r²SCAN's exchange and correlation they would lie 13.3 eV apart, so screening takes back 9.2 eV. The quasiparticles' weights Z are 0.77 at the top and 0.72 at the bottom.", "Convergence: 9 k-points, with the screening and the empty bands cut off at 100 eV, give an unconverged 4.25 eV between the final edge states. Extrapolating the mesh, from 4 and 9 points, changes that by −0.01 eV. The DFT code's own correction for the incomplete basis, taken from two further runs on that finer mesh, one without it and one with it and with the program's own choice of bands and screening cutoff, changes those states' separation by −0.24 eV. An edge lies between the mesh's points, where the correction is interpolated. The numerical error is about ±0.25 eV, mostly from the basis. That error's share from the basis isn't measured for this crystal, but is taken as 40% of the correction, and at least 0.25 eV.", "The compact d levels of V converge very slowly with the basis in GW, so where they form a band edge, the gap rests on the DFT code's correction for that basis, and may be off by a few tenths of an eV. But its accuracy isn't established for V, where the error may be larger."], "on_the_method": {"caveats": ["The compact d levels of V converge very slowly with the basis in GW, so where they form a band edge, the gap rests on the DFT code's correction for that basis, and may be off by a few tenths of an eV. But its accuracy isn't established for V, where the error may be larger.", "An edge lies between the mesh's points, where the correction is interpolated. The numerical error is about ±0.25 eV, mostly from the basis. That error's share from the basis isn't measured for this crystal, but is taken as 40% of the correction, and at least 0.25 eV."], "uncertainty_of_the_calculation": {"band gap": "0.25 eV"}}}, "run_times": {"this_calculation": ["G₀W₀@r²SCAN quasiparticle energies with their ground state, 2 runs (96 atoms, 3,456 bands, 100 eV screening cutoff): 2.7 min (4 k-points) and 4.9 min (9 k-points) on 60 vCPUs (AMD EPYC).", "G₀W₀@r²SCAN quasiparticle energies without the basis correction, with their ground state (96 atoms, 9 k-points, 3,456 bands, 100 eV screening cutoff): 8.4 min on 60 vCPUs (Intel Xeon).", "G₀W₀@r²SCAN quasiparticle energies with the basis correction, with their ground state (96 atoms, 9 k-points, 2,186 bands, 100 eV screening cutoff): 4.0 min on 60 vCPUs (Intel Xeon).", "r²SCAN single point with band energies, 2 runs (96 atoms, 12 k-points): 23 s (bands at 2 k-points) and 60 s (bands at 4 k-points) on 16 vCPUs.", "r²SCAN+SOC single point with band energies (96 atoms, 12 k-points, with a search for the band edges over many further k-points): 4.6 min on 16 vCPUs (AMD EPYC).", "Together these used 22 vCPU-hours."]}}